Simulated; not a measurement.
{"material": "amorphous SiO₂/largely crystalline HfO₂ with an oxide layer of 75% La and 25% Al", "family": "dipole layers between amorphous silica and largely crystalline hafnia", "design": {"dopant": "La", "codopant": "Al", "share": 25}, "added_cations_1e14_per_cm2": {"Al": 1.81, "La": 5.44}, "method": "Learned potentials made this structure. NEP89 quenched the two films, and PET-MAD relaxed them, and then, with every mass set to 25 u, melted the middle of the stack at 5000 K, held it at 3200 K for 4.5 ps, cooled it to 1400 K in 9 ps and then to 100 K, and relaxed it. r²SCAN at 500 eV (PAW, Γ point, dipole correction) then relaxed it for up to 12 steps, towards 0.12 eV/Å. Atoms tagged 0 stayed where the potentials put them, and those tagged 2 moved as one body. The undoped stacks' and crystalline oxides' values were calculated beforehand in the DFT code, with the same PAW files. A threshold shift is the vacuum step of a blank, which is the same stack with a layer of HfO₂, less this stack's.", "check_against_measurements": "This method missed its check: for six elements, differences between mean shifts were 0.32 V off, where 0.25 was allowed and predicting no change gives 0.44. That supports a large change's direction, and not its size. The other quantities are unchecked. Measured with Al alone, in other stacks: +40 mV for each 10¹⁴/cm² (Suarez-Segovia et al., IEEE Electron Device Letters), and +0.12 V for 0.56 nm of its oxide (Zheng et al., IEEE Transactions on Electron Devices, 2022).", "limits": "There is no silicon channel, gate metal or fixed charge, and the layer was put at the interface by hand. The potentials have no explicit long-range electrostatics. PET-MAD's energies favour large dipoles more than r²SCAN's do, so it probably exaggerates differences between layers. The slab's free faces can set its gap. The melt's height is fixed by an assumed volume for each oxide, which the added thickness mostly repeats.", "note": "This is one small glass. Its step scatters from glass to glass by 0.6 to 1.2 V, depending on the layer, so only the mean of many is a prediction. A state's shares are as the DFT code divides it among the atoms, and another division would give other shares.", "zero_of_the_shifts": "The blank only adds HfO₂ to HfO₂, which should shift nothing, yet its vacuum step lies 0.26 ± 0.05 V from that of the stack with no layer, for an unknown cause. So the zero of these shifts is unsure by about that much, and those from the blank were mostly more negative than the measured ones.", "threshold_shift_of_all_cells_V": {"mean": -0.486, "standard_error": 0.073, "cells": 128, "mean_from_the_stack_with_no_layer": -0.221}, "r2SCAN": {"vacuum_step_hafnia_less_silica_eV": -1.728, "slab_gap_eV": 4.325, "highest_filled_state_shares": {"O": 0.95, "Si": 0.0, "Hf": 0.03, "La": 0.02, "Al": 0.0}, "lowest_empty_state_shares": {"O": 0.36, "Si": 0.01, "Hf": 0.18, "La": 0.44, "Al": 0.01}, "threshold_shift_V": 0.701, "largest_force_left_eV_per_angstrom": 0.954, "dopants": {"Al": {"effective_coordination_number": 4.39, "oxygen_bond_angstrom": 1.803, "share_of_its_oxygens_on_Si": 0.78, "share_of_its_oxygens_on_Hf": 0.33}, "La": {"effective_coordination_number": 5.89, "oxygen_bond_angstrom": 2.466, "share_of_its_oxygens_on_Si": 0.43, "share_of_its_oxygens_on_Hf": 0.57}}, "Si_O_Si_bridges": 41, "oxygens_on_one_Si": 14, "O_O_bonds": 0}, "structure_from_the_learned_potentials": {"cell_angstrom": [10.5, 10.5, 29.0], "elements": "O Si O Si O O O O O O Si O Si O O O O Si O Si O O O Si O O Si O O O O Si Si Si O O Si O Si O O O O O O O Si Si Si O Si O Si Si O Si O O O O Si O Si Si O O O O O O Si O O Hf O O O O O O O Hf O O Hf O O Hf Hf Hf Hf O O O O O Hf O O O O O Hf O Hf Hf Hf O Hf O Hf Hf O O O Hf O Hf Hf O O O O Hf O O O O O O Hf O O Hf O O Hf O O Hf Hf O O O O O O La La Al O O O O La O Al La La La O O O O", "tags": "10001100010110110101101110011001111100011100111000100111100001000000010011211212221112221112221121211221212112211211211221221222211222112112221111111111111111111111", "positions_angstrom": [[1.046, 3.935, 9.356], [8.499, 0.38, 6.44], [6.005, 5.307, 8.033], [9.253, 5.872, 6.976], [3.298, 3.435, 12.393], [6.947, 3.824, 9.981], [2.183, 1.842, 8.221], [8.112, 10.235, 7.884], [0.698, 2.908, 6.301], [6.378, 8.922, 9.333], [9.8, 2.844, 7.148], [9.997, 5.73, 10.47], [1.016, 2.334, 9.206], [5.594, 0.103, 7.414], [1.031, 4.688, 14.406], [7.478, 9.475, 11.772], [1.512, 9.627, 7.89], [6.776, 8.377, 10.796], [10.091, 1.973, 8.484], [9.256, 7.001, 9.82], [4.323, 4.063, 9.824], [7.318, 10.379, 5.428], [6.728, 0.926, 9.788], [0.737, 4.686, 10.768], [7.945, 3.032, 14.086], [7.854, 5.862, 6.143], [1.434, 7.113, 6.126], [6.539, 1.665, 12.473], [2.396, 8.438, 9.928], [1.994, 0.681, 5.861], [9.397, 4.352, 7.514], [1.044, 8.598, 10.865], [0.157, 1.025, 11.694], [1.617, 0.482, 14.237], [2.166, 9.566, 13.769], [5.427, 7.92, 11.571], [5.011, 2.874, 6.226], [5.503, 6.865, 5.925], [4.252, 7.87, 5.933], [7.839, 7.128, 10.622], [3.463, 7.366, 13.409], [1.184, 1.701, 10.657], [9.069, 6.907, 8.239], [4.816, 9.271, 5.217], [0.644, 10.002, 11.507], [10.228, 8.25, 10.026], [3.657, 4.52, 11.239], [2.5, 8.381, 8.282], [2.096, 2.129, 6.617], [8.59, 2.023, 6.418], [4.909, 6.909, 12.715], [5.71, 4.23, 5.644], [5.738, 3.947, 8.909], [1.945, 7.95, 13.592], [9.263, 4.38, 16.227], [6.817, 1.807, 14.067], [1.182, 7.669, 12.206], [1.685, 7.072, 7.746], [0.053, 6.23, 6.008], [9.991, 10.393, 6.134], [1.025, 9.971, 6.36], [2.217, 5.322, 11.074], [6.66, 10.376, 8.596], [6.28, 5.552, 6.432], [3.852, 8.416, 7.4], [5.303, 1.534, 5.344], [3.381, 3.003, 6.192], [5.571, 2.79, 7.77], [1.128, 8.597, 5.531], [0.555, 1.258, 13.298], [5.718, 0.02, 5.791], [2.946, 6.941, 5.44], [8.357, 0.115, 20.099], [6.45, 6.371, 19.624], [6.598, 9.188, 21.963], [5.84, 6.924, 14.014], [4.874, 10.49, 20.056], [6.596, 3.942, 21.964], [1.024, 0.441, 15.782], [8.349, 3.616, 23.775], [8.348, 8.867, 23.776], [4.846, 5.056, 22.258], [1.387, 7.379, 14.997], [1.321, 0.354, 19.938], [8.33, 9.432, 18.045], [10.097, 9.19, 21.959], [1.355, 1.173, 23.723], [8.347, 10.305, 22.25], [1.469, 4.237, 18.173], [3.271, 1.365, 19.644], [2.701, 3.671, 14.27], [10.1, 1.215, 21.768], [4.849, 1.173, 23.722], [3.095, 3.943, 21.965], [10.291, 3.046, 18.385], [4.052, 4.69, 15.187], [4.849, 10.304, 22.25], [5.007, 2.428, 19.069], [1.346, 3.614, 23.783], [3.355, 8.51, 17.447], [5.573, 2.176, 15.02], [6.598, 6.466, 21.773], [3.097, 7.72, 23.354], [8.445, 5.578, 19.97], [3.097, 2.467, 23.35], [8.54, 4.232, 18.192], [10.098, 2.469, 23.351], [9.749, 8.438, 19.031], [5.169, 9.15, 18.194], [1.343, 8.867, 23.777], [1.347, 5.054, 22.257], [10.337, 6.72, 19.709], [5.825, 8.439, 16.428], [3.1, 1.22, 21.762], [6.614, 0.167, 18.02], [3.166, 6.482, 19.648], [4.843, 3.614, 23.778], [9.928, 1.451, 19.646], [10.273, 5.896, 15.343], [10.101, 3.939, 21.964], [8.34, 1.177, 23.72], [1.351, 5.27, 20.114], [1.354, 6.426, 23.726], [1.346, 10.306, 22.249], [6.712, 5.23, 17.975], [3.102, 6.47, 21.77], [3.096, 9.194, 21.968], [10.097, 6.465, 21.773], [8.349, 6.425, 23.728], [10.493, 3.772, 11.851], [6.65, 1.427, 19.61], [6.596, 1.216, 21.764], [4.849, 8.863, 23.776], [6.598, 7.717, 23.355], [4.826, 5.241, 20.18], [4.752, 7.666, 19.52], [10.098, 7.722, 23.352], [6.994, 8.146, 18.855], [10.431, 5.77, 17.909], [6.596, 2.468, 23.348], [8.349, 5.055, 22.255], [4.848, 6.423, 23.732], [8.952, 8.658, 16.365], [8.222, 2.73, 19.794], [2.295, 2.989, 19.39], [1.62, 7.773, 19.611], [8.988, 6.603, 14.173], [5.384, 3.429, 16.884], [7.564, 8.501, 14.582], [2.385, 1.475, 16.391], [4.745, 5.497, 11.974], [7.678, 0.532, 14.685], [3.129, 0.678, 17.709], [2.826, 1.54, 14.615], [4.094, 6.952, 15.87], [7.537, 2.704, 17.316], [7.441, 0.691, 11.345], [9.252, 2.041, 15.795], [1.23, 9.31, 17.895], [8.194, 3.922, 11.86], [9.748, 0.475, 17.896], [3.011, 5.568, 17.855], [9.099, 1.35, 11.487], [2.066, 3.159, 16.498]]}, "structure_after_r2SCAN": {"cell_angstrom": [10.5, 10.5, 29.0], "elements": "O Si O Si O O O O O O Si O Si O O O O Si O Si O O O Si O O Si O O O O Si Si Si O O Si O Si O O O O O O O Si Si Si O Si O Si Si O Si O O O O Si O Si Si O O O O O O Si O O Hf O O O O O O O Hf O O Hf O O Hf Hf Hf Hf O O O O O Hf O O O O O Hf O Hf Hf Hf O Hf O Hf Hf O O O Hf O Hf Hf O O O O Hf O O O O O O Hf O O Hf O O Hf O O Hf Hf O O O O O O La La Al O O O O La O Al La La La O O O O", "tags": "10001100010110110101101110011001111100011100111000100111100001000000010011211212221112221112221121211221212112211211211221221222211222112112221111111111111111111111", "positions_angstrom": [[1.033, 3.824, 9.497], [8.499, 0.38, 6.44], [6.005, 5.307, 8.033], [9.253, 5.872, 6.976], [3.544, 3.356, 12.082], [6.87, 3.815, 10.066], [2.183, 1.842, 8.221], [8.112, 10.235, 7.884], [0.698, 2.908, 6.301], [6.462, 8.874, 9.193], [9.8, 2.844, 7.148], [9.913, 5.568, 10.475], [1.013, 2.249, 9.232], [5.594, 0.103, 7.414], [2.071, 4.623, 14.461], [7.57, 9.439, 11.666], [1.512, 9.627, 7.89], [6.849, 8.383, 10.656], [10.091, 1.973, 8.484], [9.286, 6.893, 9.817], [4.222, 4.1, 9.564], [7.318, 10.379, 5.428], [6.777, 0.88, 9.826], [0.715, 4.619, 10.872], [7.822, 2.96, 14.335], [7.854, 5.862, 6.143], [1.434, 7.113, 6.126], [6.623, 1.655, 12.496], [2.44, 8.448, 9.93], [1.994, 0.681, 5.861], [9.397, 4.352, 7.514], [1.121, 8.479, 10.91], [0.264, 0.887, 11.778], [2.374, 0.428, 13.923], [2.71, 9.501, 13.28], [5.405, 8.018, 11.278], [5.011, 2.874, 6.226], [5.503, 6.865, 5.925], [4.252, 7.87, 5.933], [7.866, 7.094, 10.595], [3.844, 7.216, 13.235], [1.201, 1.526, 10.647], [9.069, 6.907, 8.239], [4.816, 9.271, 5.217], [0.552, 9.821, 11.588], [10.332, 8.056, 10.078], [3.662, 4.544, 11.007], [2.5, 8.381, 8.282], [2.096, 2.129, 6.617], [8.59, 2.023, 6.418], [5.185, 6.852, 12.348], [5.71, 4.23, 5.644], [5.738, 3.947, 8.909], [2.378, 7.91, 13.455], [9.993, 4.072, 15.739], [7.018, 1.552, 14.073], [1.386, 7.549, 12.234], [1.685, 7.072, 7.746], [0.053, 6.23, 6.008], [9.991, 10.393, 6.134], [1.025, 9.971, 6.36], [2.197, 5.301, 11.076], [6.66, 10.376, 8.596], [6.28, 5.552, 6.432], [3.852, 8.416, 7.4], [5.303, 1.534, 5.344], [3.381, 3.003, 6.192], [5.571, 2.79, 7.77], [1.128, 8.597, 5.531], [0.963, 1.097, 13.323], [5.718, 0.02, 5.791], [2.946, 6.941, 5.44], [9.511, 0.034, 19.49], [7.562, 6.331, 19.075], [7.766, 9.088, 21.35], [6.388, 6.792, 13.397], [6.034, 10.404, 19.506], [7.764, 3.842, 21.351], [2.372, 0.276, 15.527], [9.517, 3.516, 23.162], [9.516, 8.767, 23.163], [6.014, 4.956, 21.645], [1.964, 7.452, 14.952], [2.458, 0.087, 19.403], [9.386, 9.392, 17.576], [11.265, 9.09, 21.346], [2.523, 1.073, 23.11], [9.515, 10.205, 21.636], [2.622, 3.983, 17.61], [4.385, 1.191, 19.073], [3.601, 3.535, 14.037], [11.268, 1.115, 21.155], [6.017, 1.073, 23.109], [4.262, 3.843, 21.352], [11.322, 2.952, 17.662], [5.163, 4.532, 14.6], [6.016, 10.204, 21.637], [5.99, 2.352, 18.625], [2.513, 3.514, 23.17], [4.33, 7.938, 17.392], [5.798, 1.474, 15.179], [7.765, 6.366, 21.16], [4.265, 7.62, 22.741], [9.56, 5.456, 19.41], [4.264, 2.367, 22.737], [9.54, 4.036, 17.773], [11.266, 2.369, 22.738], [10.793, 8.162, 18.29], [6.159, 9.053, 17.714], [2.511, 8.767, 23.164], [2.515, 4.954, 21.644], [11.461, 6.529, 19.107], [6.492, 8.365, 15.828], [4.268, 1.12, 21.149], [7.659, 0.031, 17.475], [4.295, 6.558, 18.988], [6.011, 3.514, 23.165], [11.19, 1.425, 19.06], [11.033, 5.674, 15.127], [11.268, 3.839, 21.351], [9.508, 1.077, 23.107], [2.536, 5.117, 19.446], [2.521, 6.326, 23.113], [2.514, 10.206, 21.636], [7.809, 5.174, 17.43], [4.27, 6.37, 21.157], [4.264, 9.094, 21.355], [11.265, 6.365, 21.16], [9.517, 6.325, 23.115], [10.498, 3.79, 12.042], [7.792, 1.411, 18.979], [7.763, 1.116, 21.151], [6.016, 8.763, 23.163], [7.766, 7.617, 22.742], [5.948, 5.192, 19.546], [5.962, 7.68, 19.237], [11.266, 7.622, 22.739], [8.021, 7.999, 18.064], [11.536, 5.576, 17.26], [7.763, 2.368, 22.735], [9.517, 4.955, 21.642], [6.015, 6.323, 23.119], [9.757, 9.089, 15.691], [9.475, 2.64, 19.395], [2.976, 2.581, 18.941], [2.613, 7.654, 19.256], [9.626, 6.466, 14.089], [6.268, 3.566, 16.544], [8.244, 8.361, 14.124], [4.084, 1.153, 15.728], [4.853, 5.496, 11.597], [8.139, 0.385, 14.34], [4.449, 0.218, 17.235], [3.621, 1.446, 13.876], [4.873, 6.748, 15.44], [8.334, 2.482, 17.196], [7.546, 0.679, 11.357], [9.806, 1.698, 15.409], [2.296, 9.194, 17.394], [8.126, 3.996, 11.966], [10.841, 0.428, 17.367], [4.241, 5.264, 17.34], [9.206, 1.293, 11.702], [3.599, 2.818, 16.15]]}, "run_times": ["melt and quench of 2 cells with the learned potential PET-MAD, 64 runs (164 atoms): 2,437 to 4,564 s each on 4 vCPUs (AMD EPYC, Intel Xeon).", "r²SCAN relaxation, 128 runs (164 atoms): 139 to 1,220 s each on 16 vCPUs (AMD EPYC, Intel Xeon).", "HSE06 single point, 4 runs (164 atoms): 522 to 1,167 s each on 16 vCPUs (AMD EPYC, Intel Xeon)."]}